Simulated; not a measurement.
{"formula": "Ti4Ta2Nb", "space_group": "P-1", "property": "orbital make-up of the electronic states", "method": {"name": "r²SCAN, with Löwdin's projections of the states", "program": "our DFT code", "known_error": "In our tests on 61 crystals, our DFT code and VASP agreed within 0.05 eV on a centre and 1 point on a share nine times in ten, but another choice of orbitals often changes a share by 10 to 60% of itself, and typically moves a centre by 0.1 eV, or by 0.3 for an early metal's d and 0.7 for a metal's p."}, "notes": ["Our DFT code projects the states on free atoms' orbitals, made orthogonal by Löwdin's method, and our own script averages over energy, so counts and shares are approximate.", "A shell's centre is the mean energy of the middle 80% of its filled states, over all its element's atoms, and its marks are the means around their 10% and 90% points. Its count includes its share of the bonds, so a formally empty shell has one too.", "Energies are from the Fermi level, and states are counted down to −17 eV. A shell may have gaps between its marks, so its centre is a mean and needn't be a level. Weight in a distant band can pull a mark far out, and the centre too.", "Densities of states are of both spins, and are converged to about 5%, except beside narrow peaks and in dips. Those at the Fermi level are averaged over about 0.1 eV, so beside a steep edge they take in its tail.", "The rest of the states lies in shells that aren't named, such as most elements' outer s, or in no orbital, as between the atoms. Most metals' empty p shells aren't projected on, so their neighbours' counts and shares take in part of that weight.", "These states are calculated without spin–orbit coupling, which would split Ta 5d."], "caution": "The crystal's structure or ground state is in some doubt; see the notes after the results.", "structure": {"cell": {"a": 2.814, "b": 7.168, "c": 7.174, "alpha": 118.14, "beta": 95.84, "gamma": 99.22}, "sites": [["Ti", "2i", 0.208, 0.721, 0.1478], ["Ti", "2i", 0.4599, 0.5707, 0.7201], ["Ta", "2i", 0.1313, 0.8589, 0.577], ["Nb", "1a", 0, 0, 0]], "relaxed_in": "r²SCAN", "starting_structure": "a calculated one from the Alexandria database"}, "values": {"filled_shells": {"Ti 3d": {"electrons_per_atom": 2.9, "centre_eV": -1.15, "lower_mark_eV": -2.8, "upper_mark_eV": -0.2}, "Ta 5d": {"electrons_per_atom": 4.1, "centre_eV": -1.66, "lower_mark_eV": -3.2, "upper_mark_eV": -0.4}, "Nb 4d": {"electrons_per_atom": 4.5, "centre_eV": -1.6, "lower_mark_eV": -3.2, "upper_mark_eV": -0.4}}, "states_at_the_fermi_level_per_eV_per_atom": 1.41, "mean_states_per_eV_per_atom_in_ranges_from_the_fermi_level": {"−1.5 to 0 eV": 1.5, "−0.3 to 0 eV": 1.49, "0 to 0.3 eV": 1.34, "0 to 1.5 eV": 0.98}, "shares_at_the_fermi_level_percent": {"Ti 3d": 54, "Ta 5d": 20, "Nb 4d": 10, "the rest": 15}, "states_at_the_fermi_level_per_eV_per_atom_of_its_element": {"Ti 3d": 1.34, "Ta 5d": 0.99, "Nb 4d": 1.02}}, "ground_state": {"method": "r²SCAN", "program": "our DFT code", "energy_above_hull_meV_per_atom": 69, "magnetic_order": "antiferromagnetic"}, "notes_on_the_results": {"notes": ["Within 1.5 eV of the Fermi level the density of states, per eV and atom and averaged over about 0.1 eV, is highest (1.82) at −1.15 eV. It stays above half of that from −1.38 to +0.97 eV. Within 1.5 eV of the Fermi level it is lowest (0.42) at +1.30 eV.", "The remaining notes are on the crystal's structure and ground state.", "DFT often gives a metal weak moments that the real one lacks, so this one's may not be real."]}, "run_times": {"this_property": ["Our DFT code, r²SCAN single point with density of states (14 atoms, 195 k-points, 1,242-point k-mesh for the density of states, spin-polarised): 5.0 min on 16 vCPUs (AMD EPYC)."]}}